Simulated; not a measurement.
{"formula": "Sr(OH)2", "space_group": "Pnma", "property": "point defect", "of": {"defect": "N on O's site", "site": ["O", "4c", 0.3737, 0.25, 0.8706]}, "method": {"name": "r²SCAN supercell at one k-point, searched from several starting structures in PBEsol, corrected for its size, and set against HSE06's band edges", "program": "VASP 6.6.1, with our DFT code for the band edges and the permittivity, and pydefect 0.10.1 for the correction", "known_error": "Twenty-four acceptors' levels were 0.26 eV from measured ones on average, and mostly too deep; formation energies were 0.5 eV off for Schottky and Frenkel pairs, nearly all in halides, and a like calculation of neutral oxygen vacancies was 0.8 eV off."}, "notes": ["The remaining notes are on the crystal's structure and ground state.", "The gap in r²SCAN is typically 20 to 30% too narrow, by our tests."], "caution": "Some of these results are doubtful; see the notes after them.", "values": {"stable_charges": null, "transition_levels": null, "formation_energy_with_fermi_level_at_valence_band_top_eV": null, "formation_energy_with_fermi_level_in_mid_gap_eV": null}, "structure": {"cell": {"a": 9.833, "b": 3.915, "c": 6.041}, "sites": [["Sr", "4c", 0.1602, 0.25, 0.102], ["O", "4c", 0.3737, 0.25, 0.8706], ["O", "4c", 0.3939, 0.25, 0.3473], ["H", "4c", 0.4093, 0.25, 0.1885], ["H", "4c", 0.4717, 0.25, 0.8718]], "relaxed_in": "r²SCAN", "starting_structure": "a calculated one from the Materials Project"}, "ground_state": {"method": "r²SCAN", "program": "our DFT code", "energy_above_hull_meV_per_atom": 0, "magnetic_order": "none"}, "notes_on_the_results": {"notes": ["Charges from +3 to −1 were calculated, in a supercell of 80 atoms whose images lie 9.9 Å apart. There, at one mean-value k-point, away from Γ, VASP relaxed 19 defect structures with PBEsol, and then, with r²SCAN, the best at each charge that the defect held. A relaxation stops, often at its first step in the second functional, once it is predicted to gain under 4 meV more in the first or 8 meV in the second, and that gain is counted. One that runs out of steps may have up to 50 meV left. The size correction (after Kumagai and Oba) uses a static permittivity of 8.8 to 9.6 by axis. Of two sites it is on the one that is lowest at a charge of −1, by 0.12 eV in PBEsol. Its other charges were started only there, and on another site its levels may differ.", "The band edges are HSE06's, by our DFT code, 5.9 eV apart. Aligned by the mean electrostatic potential, HSE06's valence-band top lies 0.83 eV below r²SCAN's, and its conduction-band bottom 0.34 eV above r²SCAN's, whose gap is 4.75 eV with the supercell's settings. Unless it is said below, a deep level stays put while those edges move, so its depth changes by that edge's shift.", "The defect's levels aren't settled, since at a charge of +3 a run didn't finish or didn't settle.", "The study goes on without counting those runs of the defect, so none of the numbers below is settled. As the Fermi level rises through the gap, the defect's charge goes from +3 to +1, then 0, then −1. (+3/+1) lies 1.21 eV above the valence-band top and 4.71 eV below the conduction-band bottom. It takes more than one electron at once (negative U), and there the charge +2 lies 0.12 eV higher. (+1/0) lies 3.04 eV above the valence-band top and 2.87 eV below the conduction-band bottom. (0/−1) lies 3.39 eV above the valence-band top and 2.53 eV below the conduction-band bottom. A missing state could only deepen the acceptor level.", "At a charge of −1, it has 1 H at 1.03 Å, where O had 1 H at 0.96 Å. At a charge of 0, with one unpaired electron and 86% of the atoms' spin on one N, it has 1 H at 1.03 Å, where O had 1 H at 0.96 Å. At a charge of +1, it has 2 H at 1.03 Å, where O had 1 H at 0.96 Å, and lies 1.2 Å off the site, and 2 H atoms have moved 1.3 to 1.4 Å off their sites. At a charge of +3, it has 1 H at 1.03 Å, where O had 1 H at 0.96 Å, and lies 1.2 Å off the site, and 2 O atoms have moved 1.0 to 1.1 Å towards the defect's site.", "Formation energy, not settled: 3.33 eV with the Fermi level in mid-gap (−2.05 eV at the valence-band top and 0.89 eV at the conduction-band bottom), under the conditions of growth that favour the defect most, with chemical potentials, counted from the elements at 0 K, of −1.03 eV for N and −2.50 eV for O, in equilibrium with H₂ gas at 1000 K and 1 bar, N₂ gas at 1000 K and 1 bar and solid SrO from the Materials Project. Where the energy is below zero, the defect would form until it had moved the Fermi level.", "At a charge of −1 the defect can capture a hole from the valence-band top, which frees 3.39 eV. Its luminescence isn't settled, since its levels aren't, so these numbers are only for information. The atoms then move, by 2.6 amu^½ Å in mass-weighted distance, and give 1.22 eV to phonons, so the emission peaks at 2.17 eV. Of that relaxation, 0.56 eV is the correction for the cell's size, mostly for the ions' polarisation beyond it. The motion and its forces are only those within the cell. By the forces that set off that motion, the phonons' mean energy is 108 meV, and so the Huang–Rhys factor is 11. That makes the band 0.85 eV wide at half its height in the cold, and 0.87 eV at 300 K. The two states' parabolas cross 0.97 eV up, which is the classical barrier to capture without light. Any error in HSE06's gap passes into these energies.", "At a charge of +3 at least one starting structure didn't settle, or rearranged the whole cell, and is left out.", "No charge more positive than +3 was calculated, though it may reach one, so a level may be missing, and the formation energy too high. Only the nearest neighbours are listed, so longer bonds may be left out.", "The remaining notes are on the crystal's structure and ground state.", "An estimate puts this formula's other structure higher. It rests on a stored DFT result in ABINIT's r²SCAN, shifted by a fit to the scale of our DFT code's r²SCAN. Only the shift depends on a structure that a learned potential relaxed."]}, "run_times": {"this_property": ["Our DFT code, r²SCAN single point (20 atoms, 40 k-points): 6 s on 4 vCPUs (Intel Xeon).", "Our DFT code, HSE06 single point with band energies (20 atoms, 30 k-points, bands at 2 k-points): 36 s on 16 vCPUs (AMD EPYC).", "Our DFT code, r²SCAN single point with band energies (20 atoms, 96 k-points, bands at 4 k-points): 15 s on 4 vCPUs (Intel Xeon).", "Our DFT code, r²SCAN DFPT Γ-point phonons, permittivity and Born charges with their ground state (20 atoms, 40 k-points, further k-points of its own for the field's response): 32 s on 16 vCPUs (AMD EPYC).", "pydefect, finite-size charge corrections, 27 runs: 2 to 3 s each on 4 vCPUs, summing to 61 s.", "Its runs, timed or not, include those on the perfect crystal, and any on an element, but not those behind its hull of competing phases."]}}